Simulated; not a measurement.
{"formula": "Tl2AgCuF8", "space_group": "P-1", "property": "magnetic ground state among collinear orders", "method": {"name": "r²SCAN+U (U = 3 eV on Cu)", "program": "dft", "known_error": "It can choose the wrong order, or give one to a crystal that really has none, and on three antiferromagnets of divalent Cu in our tests, r²SCAN with a U made the strongest coupling 1.3 to 1.9 times the measured one. Its competing phases and elements may have used any of our builds. Put on one zero, their energies agreed within 0.13 meV per atom in nine of ten, but about one magnetic run in fifty ended in another state."}, "notes": ["The moments are spins alone, and a site's is that within a sphere whose radius is about 0.4 of its atom's shortest bond.", "A label such as F2 counts that element's sites, in the structure's order.", "The values with spin–orbit coupling rest on a further run, with no atom moved and the spins started along c. All the others leave it out."], "caution": "Some of these results are doubtful; see the notes after them.", "values": {"magnetic_order": "antiferromagnetic", "kind_of_order_is_decided_in_this_method": false, "net_moment_μB_per_formula_unit": 0.0, "site_moments_μB": {"Cu": [0.76, -0.76], "F2": [0.05, -0.05], "F3": [0.04, -0.04]}, "with_spin_orbit": {"sizes_of_spin_moments_μB": {"Cu": 0.76}}, "without_it_on_the_same_k_points": {"sizes_of_spin_moments_μB": {"Cu": 0.76}}, "list_of_orders": [{"order": "the ground state's order (spins opposed in all of the Cu–Cu pairs at 4.19 Å, all at 5.41 Å and all at 7.59 Å)", "energy_meV_per_magnetic_atom": -1.5}, {"order": "spins opposed in all of the Cu–Cu pairs at 4.19 Å, all at 5.41 Å and none at 7.59 Å", "energy_meV_per_magnetic_atom": -1.2}, {"order": "spins opposed in all of the Cu–Cu pairs at 4.19 Å, none at 5.41 Å and none at 7.59 Å", "energy_meV_per_magnetic_atom": -1.0}, {"order": "spins opposed in all of the Cu–Cu pairs at 4.19 Å, none at 5.41 Å and all at 7.59 Å", "energy_meV_per_magnetic_atom": -0.8}, {"order": "parallel spins", "energy_meV_per_magnetic_atom": 0}]}, "structure": {"cell": {"a": 4.193, "b": 5.408, "c": 7.588, "alpha": 87.74, "beta": 88.11, "gamma": 86.68}, "sites": [["Tl", "2i", 0.4327, 0.4967, 0.2516], ["Ag", "1a", 0, 0, 0], ["Cu", "1b", 0, 0, 0.5], ["F", "2i", 0.0834, 0.344, 0.7419], ["F", "2i", 0.1409, 0.1485, 0.2873], ["F", "2i", 0.3582, 0.7496, 0.5006], ["F", "2i", 0.4389, 0.7344, 0.988]], "relaxed_in": "r²SCAN+U (U = 3 eV on Cu)", "starting_structure": "a calculated one from the Alexandria database"}, "ground_state": {"method": "r²SCAN+U", "program": "dft", "energy_above_hull_meV_per_atom": 74}, "notes_on_the_results": {"notes": ["By their coarse meshes of k-points, the list's energies can be several meV off.", "The magnetic order is undecided, since the lowest states are too close to rank with confidence. One of them has a net moment of 0.9 μB per formula unit, and the values are for another. Spins are opposed in all of the Cu–Cu pairs at 4.19 Å and in all at 5.41 Å. The spins form alternating (111) layers, 3.2 Å apart.", "This is the lowest state found from 13 collinear starts. The list's distances and energies, per Cu, are from rougher runs with fewer k-points, on the structure relaxed from parallel spins. With the full k-points, and relaxed only where that promised a gain, this state lies 1.6 meV per Cu below parallel spins. Relaxing this order promised next to no gain, so its structure is the one to which the parallel start relaxed. The list leaves out further states, from −0.3 up.", "The electrons with a U may settle in several states, and this is the lowest that a search found in this cell.", "The crystal comes out as a metal with its U, which suits insulators: a U favours moments, and an order of charges or orbitals that would open a gap can be missed."]}}